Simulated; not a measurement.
{"formula": "NbON", "space_group": "C2/m", "property": "effective masses", "method": {"name": "r²SCAN without spin–orbit coupling or phonons, as the bare bands' conductivity masses, averaged over each edge's carriers at 300 K", "program": "The DFT code and BoltzTraP2 26.3.1", "known_error": "In our tests against HSE06 with spin–orbit coupling, r²SCAN's mean masses were 8% off for the electrons of 12 semiconductors and 13% off for the holes of nine, which were mostly too light."}, "notes": ["A carrier's mass is the harmonic mean over directions.", "The distance to the next band is the least at one k-point, among the states within 0.1 eV of the edge.", "Coordinates of k are in the reciprocal axes of the conventional cell.", "The remaining notes are on the crystal's structure and ground state.", "The gap in r²SCAN is typically 20 to 30% too narrow, by our tests."], "values": {"electron_mass_mₑ": 1.1, "electron_masses_by_direction_mₑ": {"along b": 0.53, "at 19° from [101]": 1.4, "at 18° from [10−1]": 7.5}, "electron_density_of_states_mass_mₑ": 1.7, "effective_density_of_conduction_states_at_300_K_per_cm3": 5.7e+19, "conduction_bottom_at": "zone-boundary point k = (0, 0, 0.5)", "distance_to_the_next_conduction_band_eV": 0.43, "hole_mass_mₑ": 2.9, "hole_masses_by_direction_mₑ": {"along b": 1.5, "at 9° from c": 3.5, "at 9° from the normal to the bc plane": 9.6}, "hole_density_of_states_mass_mₑ": 7.5, "effective_density_of_valence_states_at_300_K_per_cm3": 5.2e+20, "valence_top_at": "near k = (0.66, 0.33, −0.03)", "distance_to_the_next_valence_band_eV": 0.14}, "structure": {"cell": {"a": 13.064, "b": 3.852, "c": 6.778, "beta": 107.85}, "sites": [["Nb", "4i", 0.1041, 0, 0.216], ["Nb", "4i", 0.1863, 0, 0.8095], ["O", "4i", 0.1414, 0, 0.5084], ["O", "4i", 0.3665, 0, 0.7907], ["N", "4i", 0.053, 0, 0.8611], ["N", "4i", 0.2583, 0, 0.1464]], "relaxed_in": "r²SCAN", "starting_structure": "a calculated one from the Materials Project"}, "ground_state": {"method": "r²SCAN", "program": "dft", "energy_above_hull_meV_per_atom": 58, "magnetic_order": "none"}, "notes_on_the_results": {"notes": ["The remaining notes are on the crystal's structure and ground state.", "The crystal lies 58 meV per atom above another structure of this formula, a measured one (COD 1525453) in space group P2_1/c."]}, "run_times": {"this_property": ["r²SCAN single point with band energies, 5 runs (12 atoms, 72 k-points): from 6 s (bands at 112 k-points) to 8 s (bands at 320 k-points) on 16 vCPUs (AMD EPYC), summing to 35 s.", "r²SCAN single point with band energies (12 atoms, 72 k-points, bands at 1 k-point): 7 s on 4 vCPUs (Intel Xeon).", "BoltzTraP2, band interpolation and Boltzmann transport (12 atoms, 5 bands, 620 irreducible k-points): 10 s on 4 vCPUs (Intel Xeon).", "Together these used 10 vCPU-minutes."]}}